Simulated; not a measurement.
{"formula": "ZrFeGe2", "space_group": "P4/nmm", "property": "magnetic ground state among collinear orders", "method": {"name": "r²SCAN", "program": "dft", "known_error": "On metals of V to Ni other than oxides and halides in our tests, it told rightly whether a magnet has a net moment or is an antiferromagnet in 82 of 96, made strong magnets' net moments 14% too large on average, and gave moments to 13 of 22 that have no magnetic order. Its competing phases and elements may have used any of our builds. Put on one zero, their energies agreed within 0.13 meV per atom in nine of ten, but about one magnetic run in fifty ended in another state."}, "notes": ["The moments are spins alone, and a site's is that within a sphere whose radius is about 0.4 of its atom's shortest bond.", "A label such as Ge2 counts that element's sites, in the structure's order.", "Plain r²SCAN's moments in the antiferromagnetic metals that we tested were about right where the measured ones are large, but 1 to 2 μB too high where those are about 2 μB or less. Plain r²SCAN also gives moments, small or large, to many metals that have no magnetic order."], "caution": "Some of these results are doubtful; see the notes after them.", "values": {"magnetic_order": "antiferromagnetic", "kind_of_order_is_decided_in_this_method": true, "net_moment_μB_per_formula_unit": 0.0, "site_moments_μB": {"Zr": [0.03, -0.03], "Fe": [2.89, -2.89], "Ge2": [0.04, -0.04]}, "list_of_orders": [{"order": "the ground state's order (spins opposed in none of the Fe–Fe pairs at 2.64 Å and all at 9.58 Å)", "energy_meV_per_magnetic_atom": -6.4}, {"order": "spins opposed in none of the Fe–Fe pairs at 2.64 Å and half at 9.58 Å", "energy_meV_per_magnetic_atom": -1.5}, {"order": "parallel spins", "energy_meV_per_magnetic_atom": 0}, {"order": "spins opposed in 1/4 of the Fe–Fe pairs at 2.64 Å and all at 9.58 Å", "energy_meV_per_magnetic_atom": 80}, {"order": "spins opposed in all of the Fe–Fe pairs at 2.64 Å and all at 9.58 Å", "energy_meV_per_magnetic_atom": 369}]}, "structure": {"origin_choice": 2, "cell": {"a": 3.73, "c": 9.579}, "sites": [["Zr", "2c", 0.25, 0.25, 0.2699], ["Fe", "2a", 0.75, 0.25, 0], ["Ge", "2b", 0.75, 0.25, 0.5], ["Ge", "2c", 0.25, 0.25, 0.8256]], "relaxed_in": "r²SCAN", "starting_structure": "a calculated one from the Alexandria database"}, "ground_state": {"method": "r²SCAN", "program": "dft", "energy_above_hull_meV_per_atom": 0}, "notes_on_the_results": {"notes": ["By their coarse meshes of k-points, the list's energies can be several meV off.", "Spins are parallel out to 9.51 Å, and opposed in all of the Fe–Fe pairs at 9.58 Å and in all at 9.94 Å. The spins form alternating (001) layers, 9.6 Å apart.", "This is the lowest state found from 12 collinear starts. The list's distances and energies, per Fe, are from rougher runs with fewer k-points, on the structure relaxed from parallel spins. With the full k-points, and relaxed only where that promised a gain, this state lies 6.5 meV per Fe below parallel spins. Relaxing this order promised next to no gain, so its structure is the one to which the parallel start relaxed. The list leaves out further states, from +178 up."]}}